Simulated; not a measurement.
{"formula": "SrFe12O19", "space_group": "P6_3/mmc", "property": "a calculation that gave no result", "of": "relaxed structure and ground state", "method": {"name": "rev-vdW-DF2", "program": "VASP 6.6.1", "in_general": "The crystal is relaxed with density functional theory in VASP, a plane-wave PAW code, using rev-vdW-DF2, a nonlocal van der Waals functional, with spin. DFT starts from a learned potential's guess (PET-MAD or PET-OMat) where that lies near the starting structure, and from the starting structure too where the guess goes far. A few collinear magnetic orders are tried wherever a moment survives, and the relaxation keeps the starting symmetry unless such an order lowers it. All this is at 0 K, for perfectly ordered crystals, without zero-point energy, spin–orbit coupling or a Hubbard U. VASP gives the energies, forces and stresses, and our own optimiser moves the atoms and the cell, with the stress corrected for the finite cutoff."}, "notes": ["Its times may leave out other runs that it had begun."], "structure": {"relaxed_in": null, "starting_structure": "a measured one from the Crystallography Open Database", "before_relaxation": {"space_group": "P6_3/mmc", "cell": {"a": 5.886, "c": 23.054}, "sites": [["Sr", "2c", "1/3", "2/3", 0.25], ["Fe", "2a", 0, 0, 0], ["Fe", "2b", 0, 0, 0.25], ["Fe", "4f", "1/3", "2/3", 0.5258], ["Fe", "4f", "1/3", "2/3", 0.6902], ["Fe", "12k", 0.1674, 0.3348, 0.1091], ["O", "4e", 0, 0, 0.1527], ["O", "4f", "1/3", "2/3", 0.0602], ["O", "6h", 0.8185, 0.637, 0.25], ["O", "12k", 0.1596, 0.3192, 0.5553], ["O", "12k", 0.4871, 0.9742, 0.1533]]}}, "notes_on_the_results": {"notes": ["It was stopped before it finished."]}, "run_times": {"this_calculation": ["The learned potential PET-OMat, first guess at the structure, which DFT may not use (64 atoms): 16 s on 4 vCPUs (Intel Xeon).", "VASP, rev-vdW-DF2 single point (64 atoms, 9 k-points, spin-polarised, light settings): 19 min on 32 vCPUs (Intel Xeon).", "The learned potential PET-OMat, finite-difference Hessian to precondition DFT's relaxation (64 atoms): 19 s on 4 vCPUs (AMD EPYC).", "VASP, rev-vdW-DF2 relaxation, unfinished (64 atoms, 50 k-points, spin-polarised): 10 h on 32 vCPUs (Intel Xeon).", "Together these used 330 vCPU-hours."]}}